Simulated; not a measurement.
{"formula": "BaGaSnH", "space_group": "P3m1", "property": "point defect", "of": {"defect": "H vacancy"}, "method": {"name": "DD-RSH-CAM supercell at one k-point, with the atoms held where r²SCAN left them after a search in PBEsol, and corrected for its size", "program": "VASP 6.6.1, with our DFT code for the band gap and the permittivities, our DFT code for the step to the valence-band top, and pydefect 0.10.1 for the correction", "known_error": "Seven anion vacancies' levels were 0.2 eV from measured ones on average. Any check of this hybrid's levels against measurement, here or in the notes, used r²SCAN's step from the supercell's highest filled level to the valence-band top. None was repeated with the hybrid's own step, which is used here. That step is calculated in our DFT code, and is taken to be the same in VASP."}, "notes": ["The remaining notes are on the crystal's structure and ground state.", "With spin–orbit coupling a gap in r²SCAN is usually too narrow, so it needn't be nearer the real one than the gap without."], "caution": "Some of these results are doubtful; see the notes after them.", "structure": {"cell": {"a": 4.561, "c": 5.387}, "sites": [["Ba", "1a", 0, 0, 0], ["Ga", "1b", "1/3", "2/3", 0.4172], ["Sn", "1c", "2/3", "1/3", 0.5419], ["H", "1b", "1/3", "2/3", 0.0985]], "relaxed_in": "r²SCAN", "starting_structure": "a calculated one from the Materials Project"}, "values": {"host_band_gap_eV": 0.82, "stable_charges": [1, 0, -1], "transition_levels": [{"charges": "+1/0", "above_valence_band_eV": 0.29, "below_conduction_band_eV": 0.53}, {"charges": "0/-1", "above_valence_band_eV": 0.46, "below_conduction_band_eV": 0.35}]}, "ground_state": {"method": "r²SCAN", "program": "our DFT code", "energy_above_hull_meV_per_atom": 0, "magnetic_order": "none"}, "notes_on_the_results": {"notes": ["Charges from +1 to −1 were calculated, in a supercell of 48 atoms whose images lie 10.6 Å apart. There, at one mean-value k-point, away from Γ, VASP relaxed five defect structures with PBEsol, and then, with r²SCAN, the best at each charge that the defect held. A relaxation stops, often at its first step in the second functional, once it is predicted to gain under 4 meV more in the first or 8 meV in the second, and that gain is counted. One that runs out of steps may have up to 50 meV left. The size correction (after Kumagai and Oba) uses a static permittivity of 16 to 22 by axis. Across a direct gap of only 0.55 eV that permittivity may be too large, and so the correction too small.", "VASP then ran DD-RSH-CAM on three of the defect's structures and on the perfect cell, with the atoms held. Those are the states that were stable in r²SCAN or might become so, and the hybrid hasn't tested any other charge. The valence-band top is the perfect cell's highest level, moved by DD-RSH-CAM's own step from its k-point to the true top, and the gap of 0.8 eV is DD-RSH-CAM's by our DFT code. These values leave out spin–orbit coupling, which narrows the ground state's gap by 0.13 eV. The step from the perfect cell's highest filled level to the valence-band top is 0.60 eV, by two DD-RSH-CAM runs in our DFT code on r²SCAN's structures: the perfect supercell at its one k-point, and the crystal's own cell on a k-mesh. Having only one k-point shifts that level, usually downwards through the exact exchange, and counting the step from it cancels that error. DD-RSH-CAM's share of exact exchange falls from 100% at short range to 6% at long range, which is the inverse of the crystal's electronic permittivity, and is half way between at 0.4 Å.", "As the Fermi level rises through the gap, the defect's charge goes from +1 to 0, then −1. (+1/0) lies 0.29 eV above the valence-band top and 0.53 eV below the conduction-band bottom. (0/−1) lies 0.46 eV above the valence-band top and 0.35 eV below the conduction-band bottom.", "Counting from the valence-band top, the study from r²SCAN's energies, in HSE06's gap of 0.8 eV, has (+1/0) at 0.36 eV; (0/−1) at 0.58 eV. That puts (+1/0) 0.46 eV and (0/−1) 0.24 eV below HSE06's conduction-band bottom.", "At a charge of +1, its nearest Ga (at first 1.72 Å away) moves about 0.2 Å outwards. At a charge of 0, with one unpaired electron, its nearest Ga (at first 1.72 Å away) moves about 0.1 Å inwards. At a charge of −1, its nearest Ga (at first 1.72 Å away) moves about 0.4 Å inwards.", "The charge 0 is stable by only 0.09 eV, which is within this method's error, so it may not be stable at all.", "The remaining notes are on the crystal's structure and ground state.", "At its size, the gap in r²SCAN is typically 20 to 40% too narrow, by our tests, and can be under half the real one."]}, "run_times": {"this_property": ["Our DFT code, r²SCAN DFPT permittivity and Born charges with their ground state (4 atoms, 448 k-points, 1,183-point k-mesh for the density and further k-points of its own for the field's response): 24 s on 16 vCPUs (AMD EPYC).", "Our DFT code, RPA@r²SCAN dielectric matrix at one q-point with its ground state (4 atoms, 9 k-points, 871 empty bands, 150 eV screening cutoff): 53 s on 4 vCPUs (Intel Xeon).", "Our DFT code, DD-RSH-CAM single point (4 atoms, 144 k-points): 34 s on 16 vCPUs (Intel Xeon).", "Our DFT code, r²SCAN single point (4 atoms, 5×5×5 k-mesh): 6 s on 4 vCPUs (Intel Xeon).", "Our DFT code, HSE06 single point (4 atoms, 144 k-points): 18 s on 16 vCPUs (Intel Xeon).", "Our DFT code, r²SCAN single point with band energies (4 atoms, 243 k-points, bands at 4 k-points): 8 s on 4 vCPUs (Intel Xeon).", "Our DFT code, r²SCAN DFPT Γ-point phonons, permittivity and Born charges with their ground state (4 atoms, 448 k-points, 1,183-point k-mesh for the density and further k-points of its own for the field's response): 34 s on 16 vCPUs (AMD EPYC).", "pydefect, finite-size charge corrections, 6 runs: 2 to 3 s each on 4 vCPUs, summing to 14 s.", "Our DFT code, DD-RSH-CAM single point of the perfect supercell for the step to the valence-band top (48 atoms, 1 k-point): 24 s on 16 vCPUs (Intel Xeon).", "Our DFT code, DD-RSH-CAM single point with band edges for the step to the valence-band top (4 atoms, 245 k-points): 34 s on 16 vCPUs (Intel Xeon).", "Its runs, timed or not, include those on the perfect crystal, and the semilocal search for the defect's structures."]}}